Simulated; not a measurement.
{"material": "amorphous Hf₆₉Sc₃₁ oxynitride with 23% N", "nominal_atomic_percent": {"Hf": 25.99, "N": 14.34, "O": 47.99, "Sc": 11.68}, "how_its_cells_were_made": "The learned potential PET-MAD-S 1.6 cooled 6 melts of about 100 atoms (starting temperature 4200 to 4500 K) at 93 to 98 K/ps, with its pressure corrected to DFT's, to 45% of their starting temperature, and then to 300 K in a few ps. VASP, in r²SCAN+rVV10 without spin, then relaxed each glass's atoms and volume at 0 K. Springs kept the hot anions from pairing. So fast a quench leaves more disorder than a real glass has, and the composition may really crystallise or unmix.", "cell": "Number 6 of 6. One cell's values scatter about the glass's.", "atoms_in_the_cell": {"Hf": 26, "N": 14, "O": 49, "Sc": 12}, "structure": {"method": "A learned potential's quench, last relaxed in r²SCAN+rVV10 by our DFT code.", "cubic_cell_side_angstrom": 10.812, "positions_angstrom": {"Hf": [[6.75, 4.45, 1.57], [9.54, 6.73, 4.29], [9.11, 0.73, 9.22], [9.47, 5.98, 1.26], [1.41, 4.99, 2.3], [6.72, 9.07, 4.19], [5.2, 1.71, 6.18], [0.17, 9.14, 6.03], [3.61, 6.62, 5.45], [6.78, 4.96, 4.58], [6.94, 1.52, 3.58], [0.85, 1.52, 6.55], [4.4, 6.86, 1.91], [1.95, 9.47, 8.73], [4.16, 10.09, 1.93], [2.08, 1.25, 3.7], [8.15, 0.41, 6.36], [9.27, 2.82, 0.74], [6.08, 1.48, 0.6], [9.87, 10.58, 3.32], [6.44, 3.07, 8.79], [1.82, 8.51, 3.3], [9.75, 3.57, 4.15], [3.04, 4.22, 7.24], [8.9, 8.6, 9.0], [6.72, 6.27, 9.75]], "N": [[0.06, 4.3, 0.95], [5.52, 5.44, 3.03], [5.91, 3.03, 4.52], [5.67, 8.54, 2.52], [7.78, 10.16, 8.12], [7.7, 1.9, 10.05], [7.6, 2.44, 1.85], [0.01, 8.76, 8.06], [2.7, 6.29, 7.23], [6.37, 0.1, 5.11], [8.32, 4.85, 3.04], [9.9, 1.08, 7.31], [3.14, 10.07, 3.77], [0.05, 5.24, 3.83]], "O": [[3.86, 8.89, 8.73], [0.5, 9.79, 2.07], [5.02, 8.37, 5.59], [9.64, 7.34, 10.55], [2.88, 4.75, 9.33], [0.6, 0.06, 4.73], [3.27, 1.49, 5.34], [2.12, 8.36, 5.52], [10.66, 5.09, 8.51], [5.07, 3.09, 1.59], [3.28, 5.13, 1.45], [2.29, 3.17, 2.99], [8.05, 7.05, 8.01], [2.91, 6.76, 3.51], [7.54, 7.21, 4.97], [4.84, 6.84, 10.81], [3.3, 4.59, 5.24], [1.7, 7.59, 9.64], [5.55, 0.66, 2.45], [4.76, 0.11, 7.34], [9.47, 10.0, 10.46], [7.03, 1.99, 7.13], [4.77, 3.27, 7.47], [5.5, 5.79, 5.94], [0.58, 2.57, 4.9], [10.52, 1.98, 10.12], [2.99, 8.46, 1.52], [2.2, 2.57, 10.69], [8.84, 1.48, 4.42], [7.97, 10.1, 2.77], [1.46, 10.28, 10.37], [4.97, 2.14, 9.89], [7.24, 6.46, 0.97], [10.48, 1.51, 2.21], [5.42, 6.77, 8.34], [1.57, 2.96, 7.72], [0.7, 6.93, 1.69], [2.76, 0.81, 1.81], [8.42, 4.54, 0.17], [1.8, 10.52, 6.99], [7.03, 8.4, 10.05], [8.7, 4.47, 5.62], [5.35, 10.43, 0.1], [10.26, 6.92, 6.27], [5.85, 4.49, 10.36], [9.03, 9.69, 5.29], [8.91, 7.59, 2.5], [10.75, 8.36, 4.11], [7.48, 4.71, 8.39]], "Sc": [[3.59, 9.94, 5.79], [0.47, 8.49, 0.42], [3.59, 6.82, 9.23], [0.79, 6.72, 7.92], [1.16, 1.07, 0.67], [3.85, 3.67, 0.01], [9.06, 5.35, 7.4], [4.18, 3.82, 3.39], [0.95, 3.73, 9.72], [6.4, 7.32, 6.74], [7.44, 8.48, 1.28], [5.63, 9.88, 9.0]]}}, "density": {"method": "The volume that VASP's r²SCAN+rVV10 gave after the learned potential's quench.", "known_error": "It was 4% from the measured density (root mean square) in 45 oxide glasses and dense films.", "g_per_cm3": 8.09}, "thermal_conductivity": {"method": "Calculated by the harmonic theory of Allen and Feldman, in r²SCAN+rVV10 without spin, by our plane-wave PAW DFT code. That relaxed the cell's atoms again at its volume, to 0.003 eV/Å, and found its force constants by perturbation theory, at 500 eV and Γ. They were interpolated to 4×4×4 wavevectors, with the long-ranged forces of the Born charges. A mode's diffusivity sums its couplings to the others by the heat flux, and we gave that sum's delta function a Gaussian's standard deviation of 1.1 meV, which is four spacings of the lower half of the modes. The modes have Bose–Einstein statistics, and the structure is frozen at every temperature. Anharmonicity, the long free paths of sound waves, any electrons' heat and a film's interfaces are left out.", "known_error": "It usually reads low, and it failed its check on films. For about 55 bulk oxide glasses at room temperature, it gave a median 0.8 of the measured value, and 0.65 to 1.1 for eight in ten. About a quarter of those were measured as diffusivities, which we multiplied by our own heat capacities. For 19 oxide and nitride films the median was 0.8 too, but that range was 0.5 to 1.6, and it predicted the changes between one laboratory's films no better than assuming none. In–Zn and In–Ga–Zn oxides read 0.45 to 0.75, and no oxide of Hf or Zr could be checked. Other temperatures are nearly unchecked, and the cold values can be much lower still, as Si₃N₄'s was at 100 K.", "at_300_k_w_per_m_k": 0.826, "along_x_y_and_z_at_300_k_w_per_m_k": [0.831, 0.829, 0.819], "by_temperature_w_per_m_k": {"100 K": 0.399, "150 K": 0.559, "200 K": 0.678, "250 K": 0.765, "300 K": 0.826, "400 K": 0.903, "500 K": 0.946, "600 K": 0.971}}, "dielectric_response": {"method": "Perturbation theory in r²SCAN+rVV10 by our DFT code, on a shifted 2×2×2 mesh, with the ions' part from the harmonic modes at Γ. One soft mode can dominate that part in a cell.", "known_error": "These weren't themselves checked against measurements. In 356 oxide cells both constants were a median 2% above those of a method in VASP, whose static constant erred by about 25% against measured oxides. That one was 1.6 to 1.8 times too high for five of nine films with much La or Zr, and only 0.4 to 0.6 of the four highest measured constants, those of Nb₂O₅, SrTa₂O₆, LaLuO₃ and a bismuth borate.", "electronic_dielectric_constant": 5.09, "static_dielectric_constant": 23.3, "mean_born_charges_e": {"Hf": 4.85, "N": -3.19, "O": -2.62, "Sc": 3.94}}, "run_times": ["r²SCAN+rVV10 relaxation, perturbation theory with a field and Allen–Feldman sums in our DFT code (101 atoms): 806 s on 16 vCPUs (AMD EPYC)."]}